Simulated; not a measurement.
{"formula": "PbUO2(SeO3)2", "space_group": "Pmc2_1", "property": "orbital make-up of the electronic states", "method": {"name": "r²SCAN, with Löwdin's projections of the states", "program": "our DFT code", "known_error": "In our tests on 61 crystals, our DFT code and VASP agreed within 0.05 eV on a centre and 1 point on a share nine times in ten, but another choice of orbitals often changes a share by 10 to 60% of itself, and typically moves a centre by 0.1 eV, or by 0.3 for an early metal's d and 0.7 for a metal's p."}, "notes": ["Our DFT code projects the states on free atoms' orbitals, made orthogonal by Löwdin's method, and our own script averages over energy, so counts and shares are approximate.", "A shell's centre is the mean energy of the middle 80% of its filled states, over all its element's atoms, and its marks are the means around their 10% and 90% points. Its count includes its share of the bonds, so a formally empty shell has one too.", "What a shell has below the lowest energy that is counted, as in the 2s bands of N, O and F, is left out, so its count can be short.", "Energies are from the valence-band top, and states are counted down to −12 eV, or −17 for Pb 6s. A shell may have gaps between its marks, so its centre is a mean and needn't be a level. Weight in a distant band can pull a mark far out, and the centre too.", "In reality the 5f states of U are much changed by spin–orbit coupling and by correlation, which are left out, so their figures are only a rough guide.", "The shares of the highest filled and the lowest empty state are means over any states that are degenerate with them. Those within 0.3 eV can differ, since a flatter band nearby can outweigh that state.", "The rest of the states lies in shells that aren't named, such as most elements' outer s, or in no orbital, as between the atoms. Most metals' empty p shells aren't projected on, so their neighbours' counts and shares take in part of that weight.", "The d shell of U is wide enough to take in part of the neighbours' states, so its weight in the filled states can be too high.", "These states are calculated without spin–orbit coupling, which would split Pb 6p and Se 4p.", "The remaining notes are on the crystal's structure and ground state.", "Where empty 5f levels set the gap, that in r²SCAN can be far narrower than a hybrid functional's, and we haven't tested it against measurement.", "With spin–orbit coupling a gap in r²SCAN is usually too narrow, so it needn't be nearer the real one than the gap without."], "caution": "The crystal's structure or ground state is in some doubt; see the notes after the results.", "values": {"filled_shells": {"Pb 6s": {"electrons_per_atom": 1.9, "centre_eV": -4.9, "lower_mark_eV": -7.4, "upper_mark_eV": -0.5}, "Pb 6p": {"electrons_per_atom": 0.8, "centre_eV": -3.01, "lower_mark_eV": -6.0, "upper_mark_eV": -0.7}, "U 6d": {"electrons_per_atom": 1.7, "centre_eV": -3.69, "lower_mark_eV": -6.1, "upper_mark_eV": -1.9}, "U 5f": {"electrons_per_atom": 2.5, "centre_eV": -2.01, "lower_mark_eV": -3.7, "upper_mark_eV": -0.6}, "Se 4p": {"electrons_per_atom": 2.1, "centre_eV": -4.66, "lower_mark_eV": -6.3, "upper_mark_eV": -1.2}, "O 2p": {"electrons_per_atom": 4.7, "centre_eV": -2.58, "lower_mark_eV": -5.7, "upper_mark_eV": -0.7}}, "shares_within_0.3_eV_of_the_valence_band_top_percent": {"O 2p": 66, "Pb 6s": 12, "U 5f": 7, "Se 4p": 4, "Pb 6p": 2, "U 6d": 1, "the rest": 7}, "shares_within_0.3_eV_of_the_conduction_band_bottom_percent": {"U 5f": 93, "O 2p": 4, "Se 4p": 1, "the rest": 1}, "shares_of_the_highest_filled_state_percent": {"O 2p": 67, "Pb 6s": 16, "U 5f": 5, "Se 4p": 3, "Pb 6p": 2, "U 6d": 1, "the rest": 6}, "shares_of_the_lowest_empty_state_percent": {"U 5f": 98, "O 2p": 1, "the rest": 1}}, "structure": {"cell": {"a": 11.955, "b": 5.922, "c": 11.464}, "sites": [["Pb", "2a", 0, 0.0082, 0], ["Pb", "2b", 0.5, 0.4377, 0.2003], ["U", "4c", 0.2481, 0.5039, 0.4454], ["Se", "2a", 0, 0.3531, 0.2516], ["Se", "2b", 0.5, 0.1043, 0.9326], ["Se", "4c", 0.2677, 0.1391, 0.669], ["O", "2a", 0, 0.0893, 0.1995], ["O", "2b", 0.5, 0.1993, 0.7948], ["O", "4c", 0.1073, 0.3318, 0.3503], ["O", "4c", 0.1529, 0.3249, 0.0313], ["O", "4c", 0.1652, 0.1975, 0.5692], ["O", "4c", 0.2197, 0.2508, 0.7951], ["O", "4c", 0.3463, 0.3406, 0.3589], ["O", "4c", 0.3518, 0.3509, 0.6135], ["O", "4c", 0.3902, 0.245, 0.9969]], "relaxed_in": "r²SCAN", "starting_structure": "a measured one from the Crystallography Open Database"}, "ground_state": {"method": "r²SCAN", "program": "our DFT code", "energy_above_hull_meV_per_atom": 0, "magnetic_order": "none"}, "notes_on_the_results": {"notes": ["The remaining notes are on the crystal's structure and ground state.", "The ground state's band edges weren't searched for again with spin–orbit coupling, so its gap with that may be too wide."]}, "run_times": {"this_property": ["Our DFT code, r²SCAN single point with density of states (48 atoms, 45 k-points, 250-point k-mesh for the density of states): 4.7 min on 16 vCPUs (AMD EPYC)."]}}